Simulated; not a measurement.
{"formula": "Rb4RhSbCl12", "space_group": "P4/mmm", "property": "relaxed structure and formation energy", "method": {"name": "r²SCAN+rVV10", "program": "dft"}, "notes": ["A learned potential took the relaxation's first steps, and DFT finished it. No distortion of lower symmetry was looked for, except any that an order of spins or orbitals brings, so the crystal may be unstable against one.", "The values with spin–orbit coupling rest on a further run, with no atom moved. All the others leave it out.", "The hull is built from a list of measured and predicted phases of these elements, in the same method. Most of those were relaxed by a learned potential and then loosely by DFT, which in a few left the potential's cell as it was.", "In our tests the cohesive energies of 22 transition metals missed by 0.4 eV per atom on average, and a compound carries its elements' errors in proportion.", "A label such as Cl1 counts that element's sites, in the structure's order.", "The formation energy is relative to bcc Rb, fcc Rh, rhombohedral Sb and Cl₂ molecules.", "Our list of phases has no other structure of this formula, so none was compared.", "The relaxed crystal is itself among the listed phases, one from the Materials Project."], "caution": "Some of these results are doubtful; see the notes after them.", "values": {"formation_energy_eV_per_atom": -1.63, "energy_above_hull_meV_per_atom": 0, "cohesive_energy_eV_per_atom": 3.17, "band_gap_eV": 0.11, "density_g_per_cm3": 3.4, "volume_Å3_per_atom": 26.95, "magnetic_order": "none", "formation_energy_with_spin_orbit_eV_per_atom": -1.629, "band_gap_with_spin_orbit_eV": 0.09, "dimensions_of_bonding": 3, "is_polar": false, "nearest_neighbours_Å": {"Rh–Cl": 2.36, "Sb–Cl": 2.39, "Rb–Cl": 3.32}, "neighbours": {"Rb": "12 Cl at 3.32 to 3.70 Å [RbCl₁₂ cuboctahedron]", "Rh": "6 Cl at 2.36 Å [RhCl₆ octahedron]", "Sb": "6 Cl at 2.39 Å [SbCl₆ octahedron]", "Cl1 and Cl3": "1 Rh at 2.36 Å and 4 Rb at 3.32 to 3.50 Å", "Cl2 and Cl4": "1 Sb at 2.39 Å and 4 Rb at 3.51 to 3.70 Å"}, "lowest_mixture_of_other_formulas": [{"formula": "Rb3RhCl6", "space_group": "P2_1/c", "share_of_atoms": 0.556, "formation_energy_eV_per_atom": -1.797, "structure_is_by_analogy": true}, {"formula": "RbSbCl6", "space_group": "C2/c", "share_of_atoms": 0.444, "formation_energy_eV_per_atom": -1.365, "structure_is_from": "the Materials Project"}], "energy_above_that_mixture_meV_per_atom": -25}, "structure": {"cell": {"a": 6.994, "c": 9.917}, "sites": [["Rb", "4i", 0, 0.5, 0.2229], ["Rh", "1a", 0, 0, 0], ["Sb", "1d", 0.5, 0.5, 0.5], ["Cl", "2g", 0, 0, 0.2381], ["Cl", "2h", 0.5, 0.5, 0.2585], ["Cl", "4j", 0.2383, 0.2383, 0], ["Cl", "4k", 0.258, 0.258, 0.5]], "relaxed_in": "r²SCAN+rVV10", "before_relaxation": {"source": "a calculated one from the Materials Project", "space_group": "P4/mmm", "cell": {"a": 7.091, "c": 10.204}, "sites": [["Rb", "4i", 0, 0.5, 0.2168], ["Rh", "1a", 0, 0, 0], ["Sb", "1d", 0.5, 0.5, 0.5], ["Cl", "2g", 0, 0, 0.2318], ["Cl", "2h", 0.5, 0.5, 0.2648], ["Cl", "4j", 0.2355, 0.2355, 0], ["Cl", "4k", 0.2615, 0.2615, 0.5]]}}, "notes_on_the_results": {"notes": ["No moments survive from a start with parallel spins.", "Whether the band gap is direct is left open, since the calculated cell is nearly 4 copies of a smaller one, whose bands it folds together.", "Spin–orbit coupling changes the gap by at most a third, and on average narrows the direct gaps by under a third of the least one, so the bands are taken not to be inverted by it.", "In r²SCAN+rVV10, a gap as narrow as this crystal's is often half the real one, or less."], "on_the_method": {"known_error": "On compounds with a large volume per atom in our tests, it missed measured formation enthalpies by 0.06 eV per atom and volumes by 1.7% on average. Its competing phases and elements may have used any of our builds. Put on one zero, their energies agreed within 0.13 meV per atom in nine of ten, but about one magnetic run in fifty ended in another state."}}, "run_times": {"relaxation_and_ground_state": ["r²SCAN+rVV10 single point, 5 runs (18 atoms): from 8 s (36 k-points, light settings) to 17 s (36 k-points, spin-polarised) on 4 vCPUs (AMD EPYC), summing to 63 s.", "r²SCAN+rVV10 single point (18 atoms, 128 k-points): 15 s on 16 vCPUs (Intel Xeon).", "r²SCAN+rVV10 relaxation (18 atoms, 72 k-points, 5 steps): 13 s on 16 vCPUs (Intel Xeon).", "r²SCAN+rVV10 single point with band energies (18 atoms, 64 k-points, bands at 39 k-points): 12 s on 16 vCPUs (Intel Xeon).", "r²SCAN+rVV10 single point with band energies (18 atoms, 64 k-points, bands at 6 k-points): 12 s on 4 vCPUs (AMD EPYC).", "r²SCAN+rVV10+SOC single point with band energies, 2 runs (18 atoms, 36 k-points): 17 s (with a search for the band edges over many further k-points) and 25 s (bands at 10 k-points) on 16 vCPUs (Intel Xeon).", "Together these used 27 vCPU-minutes."]}}